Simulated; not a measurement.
{"formula": "FrNiNbO2F4", "space_group": "C2", "property": "Bader charges", "method": {"name": "r²SCAN+U (U = 2.4 eV on Ni), with Bader's analysis of the density", "program": "our DFT code", "known_error": "In our tests on over 100 crystals, our DFT code's and VASP's mean charges of an element differed by 0.01 e in the median, and by about 0.3 e at most, in perchlorates, where our DFT code's match a calculation with all the electrons."}, "notes": ["Sites are numbered by element in the order of the structure's list, and are given only where an element's atoms differ by 0.05 e or more.", "A Bader charge is not an oxidation state: in a salt it's usually smaller, and in an alloy it also counts how the atoms share the space.", "Our own script averages the atoms' charges, and gives any maximum of the density on a bond between two like atoms of a non-metal or metalloid to those atoms.", "The values leave out spin–orbit coupling.", "The remaining notes are on the crystal's structure and ground state.", "Nearly all the compounds of Fr from which the hull is built are copies of like elements' compounds, so a missing competing phase is likelier than usual.", "In our tests on five chlorides and bromides, the gap in r²SCAN with a U was up to 1.5 eV too narrow. We have tested no fluoride, whose gap may be several eV too narrow.", "r²SCAN+U can choose the wrong magnetic order, or give one to a crystal that really has none."], "values": {"mean_charges_e": {"Fr": 0.95, "Ni": 1.5, "Nb": 2.93, "O": -1.15, "F": -0.77}, "charges_of_unlike_sites_e": {"O1": -1.21, "O2": -1.2, "O3": -1.09}, "mean_basin_volumes_Å3": {"Fr": 41.0, "Ni": 8.8, "Nb": 9.0, "O": 15.3, "F": 14.2}}, "structure": {"cell": {"a": 10.442, "b": 10.627, "c": 7.437, "beta": 134.89}, "sites": [["Fr", "2a", 0, 0, 0], ["Fr", "2b", 0, 0.2562, 0.5], ["Ni", "4c", 0.0006, 0.6228, 0.7513], ["Nb", "4c", 0.2429, 0.3811, 0.2605], ["O", "2a", 0, 0.3112, 0], ["O", "2b", 0, 0.9138, 0.5], ["O", "4c", 0.1891, 0.4993, 0.3673], ["F", "2a", 0, 0.6935, 0], ["F", "2b", 0, 0.5572, 0.5], ["F", "4c", 0.1998, 0.7441, 0.8868], ["F", "4c", 0.2003, 0.4923, 1.0045], ["F", "4c", 0.2027, 0.7465, 0.5064]], "relaxed_in": "r²SCAN+U (U = 2.4 eV on Ni)", "starting_structure": "a guess, made by putting other elements into another crystal's structure, with its cell estimated from like compounds, by learned potentials and a fit to DFT's volumes"}, "ground_state": {"method": "r²SCAN+U", "program": "our DFT code", "energy_above_hull_meV_per_atom": 0, "magnetic_order": "antiferromagnetic"}, "run_times": {"this_property": ["Our DFT code, r²SCAN+U single point with Bader charges (36 atoms, 64 k-points, spin-polarised): 3.6 min on 16 vCPUs (Intel Xeon)."]}}